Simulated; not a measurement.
{"material": "amorphous Zn₆₇Al₃₃ oxide", "nominal_atomic_percent": {"Al": 15.24, "O": 53.81, "Zn": 30.95}, "how_its_cells_were_made": "The learned potential PET-MAD-S 1.6 cooled 6 melts of about 102 atoms (starting temperature 3200 to 3400 K) at 69 to 75 K/ps, with its pressure corrected to DFT's, to 45% of their starting temperature, and then to 300 K in a few ps. VASP, in r²SCAN+rVV10 without spin, then relaxed each glass's atoms and volume at 0 K. Springs kept the hot anions from pairing. So fast a quench leaves more disorder than a real glass has, and the composition may really crystallise or unmix.", "cell": "Number 5 of 6. One cell's values scatter about the glass's.", "atoms_in_the_cell": {"Al": 16, "O": 56, "Zn": 32}, "structure": {"method": "A learned potential's quench, last relaxed in r²SCAN+rVV10 by our DFT code.", "cubic_cell_side_angstrom": 10.898, "positions_angstrom": {"Al": [[10.19, 6.16, 4.91], [7.77, 2.13, 1.76], [3.89, 5.09, 9.35], [8.64, 8.43, 3.51], [2.18, 10.83, 6.65], [10.08, 8.78, 0.61], [3.46, 6.21, 1.3], [5.08, 10.03, 5.74], [8.11, 10.46, 6.02], [4.81, 1.11, 2.82], [1.68, 10.36, 1.95], [10.36, 0.33, 7.61], [3.07, 1.44, 0.2], [3.8, 8.1, 9.75], [10.37, 3.69, 2.86], [7.46, 4.93, 6.03]], "O": [[3.94, 2.61, 3.49], [9.25, 2.35, 2.72], [0.02, 5.69, 8.78], [0.76, 0.57, 3.1], [5.16, 0.46, 4.6], [9.6, 1.43, 8.75], [1.14, 10.9, 8.08], [0.9, 5.86, 5.53], [9.23, 9.91, 7.29], [3.36, 10.87, 2.69], [8.32, 0.69, 0.9], [3.26, 1.85, 9.4], [7.98, 3.91, 7.41], [1.9, 8.73, 2.57], [1.98, 2.45, 1.07], [10.4, 8.85, 9.77], [10.57, 4.27, 1.21], [10.5, 0.97, 5.98], [3.88, 7.75, 0.6], [5.04, 5.62, 1.94], [8.8, 9.89, 4.49], [4.51, 8.59, 4.94], [0.95, 3.43, 3.86], [8.89, 6.01, 6.08], [7.21, 7.33, 3.79], [3.05, 4.55, 7.88], [6.92, 4.29, 4.43], [8.75, 8.78, 1.77], [6.08, 5.93, 6.55], [6.47, 1.82, 2.87], [6.27, 1.18, 9.0], [9.62, 5.0, 3.71], [2.12, 5.8, 2.38], [7.29, 3.2, 0.51], [1.6, 9.81, 5.38], [4.53, 6.71, 8.95], [8.0, 6.94, 8.94], [3.91, 10.54, 6.99], [10.78, 7.15, 0.78], [2.51, 10.64, 0.28], [7.71, 9.77, 9.88], [7.71, 1.26, 6.11], [6.58, 9.68, 6.63], [5.38, 2.98, 6.32], [5.87, 9.27, 1.86], [0.53, 3.36, 7.29], [4.69, 1.37, 0.92], [2.39, 1.68, 6.22], [2.85, 5.3, 10.76], [5.35, 4.26, 9.81], [0.12, 10.19, 1.01], [4.73, 9.58, 9.58], [4.03, 5.43, 4.76], [7.65, 6.04, 1.3], [2.15, 8.23, 9.29], [10.17, 7.58, 3.87]], "Zn": [[6.36, 4.89, 0.44], [7.32, 9.88, 0.89], [9.63, 3.06, 7.77], [6.3, 6.6, 8.37], [1.5, 4.28, 0.77], [10.07, 0.72, 1.91], [2.1, 2.08, 2.99], [9.23, 5.86, 8.01], [1.21, 5.24, 7.33], [8.84, 8.66, 8.7], [4.32, 0.41, 8.73], [4.1, 1.91, 5.41], [0.66, 2.48, 5.52], [5.72, 2.41, 10.47], [2.17, 5.19, 4.24], [10.82, 10.46, 4.64], [6.36, 9.83, 8.56], [2.21, 2.63, 8.01], [7.81, 5.49, 3.19], [4.46, 4.67, 6.5], [0.75, 7.24, 2.56], [6.2, 7.41, 1.98], [5.45, 6.98, 4.97], [0.69, 7.15, 9.76], [6.87, 2.16, 4.7], [4.99, 4.29, 3.48], [6.75, 2.29, 7.51], [2.91, 9.17, 4.11], [9.45, 5.75, 0.83], [8.19, 0.8, 9.83], [4.19, 9.7, 1.08], [1.27, 9.92, 9.77]]}}, "density": {"method": "The volume that VASP's r²SCAN+rVV10 gave after the learned potential's quench.", "known_error": "It was 4% from the measured density (root mean square) in 45 oxide glasses and dense films.", "g_per_cm3": 4.39}, "thermal_conductivity": {"method": "Calculated by the harmonic theory of Allen and Feldman, in r²SCAN+rVV10 without spin, by our plane-wave PAW DFT code. That relaxed the cell's atoms again at its volume, to 0.003 eV/Å, and found its force constants by perturbation theory, at 500 eV and Γ. They were interpolated to 4×4×4 wavevectors, with the long-ranged forces of the Born charges. A mode's diffusivity sums its couplings to the others by the heat flux, and we gave that sum's delta function a Gaussian's standard deviation of 1.1 meV, which is four spacings of the lower half of the modes. The modes have Bose–Einstein statistics, and the structure is frozen at every temperature. Anharmonicity, the long free paths of sound waves, any electrons' heat and a film's interfaces are left out.", "known_error": "It usually reads low, and it failed its check on films. For about 55 bulk oxide glasses at room temperature, it gave a median 0.8 of the measured value, and 0.65 to 1.1 for eight in ten. About a quarter of those were measured as diffusivities, which we multiplied by our own heat capacities. For 19 oxide and nitride films the median was 0.8 too, but that range was 0.5 to 1.6, and it predicted the changes between one laboratory's films no better than assuming none. In–Zn and In–Ga–Zn oxides read 0.45 to 0.75, and no oxide of Hf or Zr could be checked. Other temperatures are nearly unchecked, and the cold values can be much lower still, as Si₃N₄'s was at 100 K.", "at_300_k_w_per_m_k": 0.723, "along_x_y_and_z_at_300_k_w_per_m_k": [0.879, 0.632, 0.658], "by_temperature_w_per_m_k": {"100 K": 0.41, "150 K": 0.531, "200 K": 0.617, "250 K": 0.678, "300 K": 0.723, "400 K": 0.78, "500 K": 0.813, "600 K": 0.832}}, "dielectric_response": {"method": "Perturbation theory in r²SCAN+rVV10 by our DFT code, on a shifted 2×2×2 mesh, with the ions' part from the harmonic modes at Γ. One soft mode can dominate that part in a cell.", "known_error": "These weren't themselves checked against measurements. In 356 oxide cells both constants were a median 2% above those of a method in VASP, whose static constant erred by about 25% against measured oxides. That one was 1.6 to 1.8 times too high for five of nine films with much La or Zr, and only 0.4 to 0.6 of the four highest measured constants, those of Nb₂O₅, SrTa₂O₆, LaLuO₃ and a bismuth borate.", "electronic_dielectric_constant": 3.36, "static_dielectric_constant": 10.5, "mean_born_charges_e": {"Al": 2.64, "O": -1.91, "Zn": 2.02}}, "run_times": ["r²SCAN+rVV10 relaxation, perturbation theory with a field and Allen–Feldman sums in our DFT code (104 atoms): 612 s on 16 vCPUs (AMD EPYC)."]}